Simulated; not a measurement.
{"film": "amorphous Ga–Zn oxide (Ga:Zn = 5:1)", "defect": "one added H", "series": "Added H atoms in amorphous Ga–Zn oxide (Ga:Zn = 5:1), from site to site", "method": "Plane-wave PAW DFT in our DFT code, at the one k-point (¼, ¼, ¼) and at the film's own fixed lattice. r²SCAN found the structures, with the middle of a smooth cutoff at 330 eV in the searches and then at 540 eV. HSE06, DD-PBE0 and HISS are single points at those structures, at 510 eV. DD-PBE0 has 1/ε∞ = 0.309 of exact exchange, by the film's calculated ε∞, and HISS is a double range-separated hybrid. An even number of electrons was relaxed without spin, and then tested for a lower magnetic state in r²SCAN, but in the hybrids only at saddles with a narrow gap. \"HSE06, relaxed\" is no single point, but has each structure converged again in HSE06. At each charge DFT relaxed starting structures about the site, and for a full shell that stayed there a learned potential proposed more. The lowest form at the site was taken, which needn't be the lowest in the cell. Where hops were searched, it then settled, step by step, into any lower minimum that it reaches with its electrons kept, either over less than 0.2 eV or, if that minimum is no hop away, by a way no higher than its lowest hop. Values are for the settled form unless they say otherwise. H was searched throughout one sphere, of radius 3.5 Å about an O, so its forms lie at different places. At +1 it's a hydroxyl. At −1 it was searched as H⁻ on metal, and separately as a hydroxyl beside two electrons that metals trap within 4.2 Å of the H, and a level takes the lower of those in each method unless it says otherwise. That second search mostly began by drawing two metals together as the O between them made way. It had no learned potential, hops or settling, so how fast its form arises is unknown, and charge 0 wasn't started from it. A formation energy has the Fermi level at the conduction edge, counts O from ½O₂ and H from ½H₂ at rest, and has Kumagai and Oba's correction for a charge's images. A level (q/q′) is the Fermi level at which those charges tie. Levels are counted from the same method's conduction edge in the perfect cell, with its atoms at rest, so a negative one is in the gap and a positive one in the band. That edge is at Γ, from a 2×2×2 mesh. Electrons that spread over more than a quarter of the atoms are the band's, and give no value. Atoms' shares and charges, lengths and harmonic wavenumbers are r²SCAN's. A free energy adds the ideal gas and three modes for each atom that comes or goes, and no other change in the film's vibrations or edges. To see whether the glass itself had relaxed, each full shell's form was undone, with any missing O put back in the best of up to 25 holes. A form one hop away wasn't, and may include such a gain. It's the end of one of the lowest few hops, and others may end lower. In, Ga and Zn count as bonded to O within 2.65, 2.35 and 2.5 Å, and to H within 2.45, 2.2 and 2.25. A bond to O is broken or made if it passes that by 0.15 Å on both sides. Coordinates are in Å from the O, the vacant site, the H or the middle of two H.", "film's_making": "The film is modelled by 8 cubic, periodic and stoichiometric cells of 174 atoms, with no surface and no hydrogen of their own. A learned potential cooled each from a melt, at 10 K/ps from 1,900 to 700 K, at no pressure. r²SCAN relaxed the cells to zero pressure, though a cube keeps a shear stress of about 1 GPa, and aged them: it put a vacancy (neutral, and +2) or a proton at each O, or a hydride beside each metal atom, relaxed, undid that and relaxed again, and kept any form that was over 0.04 eV lower with no O–O or metal–metal bond. A wider search can still find lower ones. A sputtered or ALD film isn't made so, and its structure may differ.", "known_errors": "At 34 sites r²SCAN's search was repeated with twice the effort and another seed. Of their 60 forms, 49 kept their energy within 0.05 eV. Seven came out lower, by up to 0.4 eV (about 30% of r²SCAN's gap), and four higher, by up to 0.75. Forms in five compositions were relaxed again in cells eight times as large, in r²SCAN at the lower cutoff and with no new search. Some bare vacancies then gave their electrons to the band, and fell by 0.4 to 1.5 eV (30% of r²SCAN's gap or more), so the small cell can hold forms that a film wouldn't. They were all three neutral ones whose filled level lay within 0.3 eV of the conduction edge, three of 13 from there to 0.7, and seven of nine at +1 within 0.6, but none of 13 deeper forms. With electrons kept at the defect, 39 levels moved by 0.05 eV (root mean square; 4% of that gap), and 81 formation energies by 0.06, but 20 others, in which more than five atoms move over 0.5 Å, by 0.18 (15%). At the same structures, 16 r²SCAN levels differed in VASP by 0.04 eV, and 40 formation energies by 0.07 (root mean squares; 3 and 5% of the gap). From each method's conduction edge, 29 levels lay on average 0.57 eV higher in r²SCAN than in the RPA with G₀W₀'s edge, and 0.40 higher in HSE06 (19 and 14% of G₀W₀'s gap). DD-PBE0's and HISS's differed from the RPA's by 2 and 5% of it (root mean squares), though their gaps are 17% wider. Those tests were made before the hydroxyl was searched at −1. With about twice the starts its energy stayed within 0.05 eV at 17 of 24 sites, fell at six, by up to 0.3 eV (about 25% of r²SCAN's gap), and rose at one, by 0.4. A site then also starts from the whole cell's other minima, which lowered about one in eight, by a median of 0.3 eV and up to 1.2. Others may be missed by as much. In cells eight times as large, 20 forms with two electrons trapped beside one H were relaxed again too. Five of the nine whose filled level lay over r²SCAN's conduction edge or within 0.3 eV of it gave them to the band, but none of 11 deeper ones. With their electrons kept, their levels moved by 0.05 eV (root mean square; 3% of r²SCAN's gap). With the hydroxyl, 13 r²SCAN levels differed in VASP by 0.02 eV (2% of the gap), and 11 lay on average 0.57 eV over the RPA's, HSE06's 0.36 over, DD-PBE0's 0.04 under and HISS's 0.06 over (19, 12, 1 and 2% of G₀W₀'s gap). The correction for images puts its whole charge at the H, which by a model of two point charges lowers its level by about 0.02 eV.", "lab_check": "We found no measured thermodynamic level or formation energy of this defect in an amorphous film, so those and their trends with composition are unchecked. r²SCAN and HSE06 make H a shallow donor in crystalline ZnO, In₂O₃ and β-Ga₂O₃, as H or muonium is observed to be, while DD-PBE0 and HISS put its (+1/−1) level 0.3 eV under β-Ga₂O₃'s conduction edge. In dense amorphous InGaZnO₄ each method makes the lowest H⁺ stabler than the lowest H⁻ up to the conduction edge, in all eight cells, and in HSE06 no neutral atom was stable at any of 58 sites, as measured carriers and muons imply. A hydroxyl beside two trapped electrons, which was searched after that check, is stabler than the cell's lowest H⁺ at the edge in one of them in DD-PBE0 and HISS, and in none in r²SCAN or HSE06. With no bar set, H⁻'s filled level there (at the 50 or so sites where it stood out from the valence band) was on average 27% shallower in HSE06 than a measured state that grows with H but may be OH's, and 3 to 6% deeper in HISS and DD-PBE0. Five of hydrogen's harmonic wavenumbers in crystalline ZnO and In₂O₃ were 5.3% from measured ones in r²SCAN (root mean square, with the stretches' anharmonicity taken out), which just misses our bar of 5%. HSE06's gap of amorphous InGaZnO₄ is 21% under measured ones, and DD-PBE0's and HISS's are 8 to 9% over.", "cell": {"atoms": "Ga60 Zn12 O102", "side_Å": 12.78, "film's_density_g/cm³": 5.2}, "site": "cell 4, site 130, an O that was chosen at random, apart from its cell's others", "cell's_gap_eV": {"r²SCAN": 2.16, "HSE06": 3.33, "DD-PBE0": 4.65, "HISS": 4.38, "HSE06, relaxed": 3.34}, "calculated_static_permittivity_in_the_correction": 11.0, "charges": [{"charge": "+1", "starting_structures": "57, of which 5 went to another place or bonding", "hydrogen_is": "a hydroxyl", "hydrogen": [{"nearest_O_Å": 0.972, "next_O_Å": 2.25, "between_those_O_Å": 3.08, "nearest_O's_metals": "Ga at 1.93 Å (5 O), Ga at 1.94 Å (4 O)", "Bader_charge_e": 0.61}], "from_the_chosen_site_Å": 3.34, "film's_change": {"furthest_move": "Ga by 1.04 Å", "move_over_0.5_Å": "2 Ga, 6 O and 1 Zn", "bonds_broken": "5 Ga–O and 1 Zn–O", "bonds_made": "5 Ga–O and 3 Zn–O"}, "atoms_within_3.5_Å_xyz": "H 0.00 0.00 0.00; O -0.23 -0.94 0.10; O 0.47 1.56 -1.55; O -1.00 0.37 2.19; Ga -2.06 -1.13 0.71; Ga 1.28 -2.15 0.19; O 1.17 2.01 1.21; O 2.02 -1.28 -1.47; Ga -0.57 2.17 1.90; O -1.05 -0.47 -2.72; Ga 0.75 -0.87 -2.73; Ga -1.20 1.36 -2.36; Ga 0.27 -0.72 2.99; O -1.82 2.47 0.63; O -3.08 -0.29 -0.53; Ga 1.37 2.89 -0.41; O 1.02 -2.17 2.18", "H's_wavenumbers_cm⁻¹": [3629, 1083, 540], "formation_energy_eV": {"r²SCAN": -0.34, "HSE06": -0.12, "DD-PBE0": 0.4, "HISS": 0.24, "HSE06, relaxed": -0.1}, "of_which_the_images'_correction_in_r²SCAN_eV": 0.1, "a_lower_form_one_hop_away": {"hop": "the proton moves to another O", "barrier_in_r²SCAN_eV": 0.93, "formation_energy_eV": {"r²SCAN": -0.45, "HSE06": -0.21, "DD-PBE0": 0.32, "HISS": 0.25, "HSE06, relaxed": -0.18}}}, {"charge": "0", "searched_without": "any start from the hydroxyl beside trapped electrons, which with one electron may be a form too, and the lowest", "starting_structures": "2, of which 1 trapped their charge elsewhere in the film and 1 gave electrons to the conduction band", "no_form": "r²SCAN found none here, and the hybrids weren't tried."}, {"charge": "−1", "searched_as": "H⁻ on metal", "starting_structures": "45, of which 6 went to another place or bonding and 2 gave electrons to the conduction band", "hydrogen_is": "H on metal", "hydrogen": [{"nearest_O_Å": 2.345, "its_metals": "Ga at 1.56 Å (3 O)", "Bader_charge_e": -0.4}], "from_the_chosen_site_Å": 2.37, "film's_change": {"furthest_move": "O by 1.06 Å", "move_over_0.5_Å": "5 O", "bonds_broken": "4 Ga–O", "bonds_made": "4 Ga–O and 1 Zn–O"}, "atoms_within_3.5_Å_xyz": "H 0.00 0.00 0.00; Ga 0.02 -0.96 -1.23; O 2.27 0.58 -0.08; Ga -1.25 1.66 -1.51; O -1.17 -2.25 -0.54; O -0.74 0.22 -2.50; O -0.57 0.93 2.38; Ga 1.51 2.23 0.23; Ga -1.60 -1.97 1.25; Zn 2.53 -1.05 0.84; O 0.07 2.76 -0.82; O -2.51 1.60 -0.18; O -2.63 -0.48 1.41; O -0.11 -1.92 2.36; Ga -2.16 1.45 1.64; O 1.23 -2.14 -1.96; O 1.85 -2.79 0.60", "H's_wavenumbers_cm⁻¹": [1927, 818, 653], "highest_filled_Kohn–Sham_level_with_over_8%_on_H,_where_near_or_over_the_valence_edge_eV": {"HSE06": -3.45, "DD-PBE0": -4.74, "HISS": -4.41, "HSE06, relaxed": -3.44}, "formation_energy_eV": {"r²SCAN": 0.92, "HSE06": 0.76, "DD-PBE0": 0.21, "HISS": 0.38, "HSE06, relaxed": 0.74}, "of_which_the_images'_correction_in_r²SCAN_eV": 0.05, "to_add_for_a_free_energy_eV": {"for its H, against 0.05 bar of H₂": {"100 °C": 0.33}}}, {"charge": "−1", "searched_as": "a hydroxyl beside two trapped electrons", "starting_structures": "81, of which 6 gave electrons to the conduction band, 8 went to another place or bonding and 4 trapped their charge elsewhere in the film", "hydrogen_is": "a hydroxyl", "hydrogen": [{"nearest_O_Å": 0.967, "next_O_Å": 2.42, "between_those_O_Å": 2.81, "nearest_O's_metals": "Ga at 2.01 Å (5 O), Ga at 2.11 Å (5 O), Zn at 2.19 Å (4 O)", "Bader_charge_e": 0.58}], "trapped_electrons": {"of_the_highest_filled_level": "Ga with 3 O has 32% (and gains 0.95 e), Zn with 4 O has 17% (and gains 0.26 e)", "closest_of_those_metals": "Ga–Zn at 2.47 Å, against 3.26 in the perfect film"}, "from_the_chosen_site_Å": 2.45, "film's_change": {"furthest_move": "O by 1.96 Å", "move_over_0.5_Å": "4 O and 1 Ga", "bonds_broken": "3 Ga–O", "bonds_made": "3 Ga–O"}, "atoms_within_3.5_Å_xyz": "H 0.00 0.00 0.00; O -0.43 0.82 0.28; O -1.71 -1.68 0.36; O 1.18 -0.48 -2.06; O 2.16 1.22 0.32; Ga -0.79 2.01 -1.31; Zn -2.35 0.23 1.14; O -1.71 0.48 -2.00; Ga 0.84 2.27 1.14; Zn -0.60 -1.16 -2.45; Ga 2.20 1.06 -1.66; O 1.58 -1.10 2.30; O 0.83 2.20 -2.22; Ga 2.88 0.01 1.50; O 1.11 -3.08 0.21; Ga -0.69 -3.17 0.52; O -0.22 3.32 0.06", "H's_wavenumbers_cm⁻¹": [3728, 822, 723], "trapped_electrons'_Kohn–Sham_level_eV": {"r²SCAN": -1.05, "HSE06": -1.78, "DD-PBE0": -2.92, "HISS": -2.39, "HSE06, relaxed": -1.8}, "formation_energy_eV": {"r²SCAN": 1.0, "HSE06": 0.88, "DD-PBE0": 0.43, "HISS": 0.74, "HSE06, relaxed": 0.87}, "of_which_the_images'_correction_in_r²SCAN_eV": 0.1, "relaxed_at_+1,_in_r²SCAN_at_the_lower_cutoff": {"over_the_form_given_at_+1_eV": 1.3, "film's_furthest_atom_from_its_first_place_Å": 0.41}}], "level_(+1/−1)_from_the_conduction_edge_eV": {"r²SCAN": 0.63, "HSE06": 0.44, "DD-PBE0": -0.1, "HISS": 0.07, "HSE06, relaxed": 0.42}, "that_level_with_each_form_at_−1_eV": {"searched as H⁻ on metal": {"r²SCAN": 0.63, "HSE06": 0.44, "DD-PBE0": -0.1, "HISS": 0.07, "HSE06, relaxed": 0.42}, "searched as a hydroxyl beside two trapped electrons": {"r²SCAN": 0.67, "HSE06": 0.5, "DD-PBE0": 0.02, "HISS": 0.25, "HSE06, relaxed": 0.48}}, "that_level_with_the_lower_forms_one_hop_away_eV": {"r²SCAN": 0.68, "HSE06": 0.49, "DD-PBE0": -0.05, "HISS": 0.07, "HSE06, relaxed": 0.46}, "stable_charge_at_the_conduction_edge,_before_any_hop": {"r²SCAN": "+1", "HSE06": "+1", "DD-PBE0": "−1", "HISS": "+1", "HSE06, relaxed": "+1"}, "those_methods_agree_on_it": false, "repeats": [{"method": "Exact exchange with RPA correlation in our DFT code, on r²SCAN's orbitals, with a screening cutoff of 200 eV and at the same k-point and structures. The program warns of so coarse a mesh, but in one InGaZnO₄ cell a 2×2×2 one moved a level and two barriers by under 0.01 eV (about 1% of a barrier). The gap and the edge are G₀W₀'s, on r²SCAN, with a 2×2×2 mesh and a screening cutoff of 100 eV, and the images' correction is r²SCAN's.", "cell's_gap_eV": 4.04, "level_(+1/−1)_with_the_first_form_at_−1,_from_the_conduction_edge_eV": -0.13}], "notes": ["At charge +1, it settled further once its search was pooled with another in this cell."], "note_on_the_runs": "A run of rough relaxations has up to four, with the time of all and the steps of the longest.", "run_times": ["rough r²SCAN relaxations of a search, in our DFT code, 56 runs (174 to 175 atoms): 78 to 2,516 s each on 4 vCPUs (AMD EPYC, Intel Xeon).", "relaxations with a learned potential, and not DFT, 2 runs (175 atoms): 6 to 7 s each on one shared H100.", "r²SCAN relaxation and single point, in our DFT code, 4 runs (174 to 175 atoms): 202 to 390 s each on 8 vCPUs (AMD EPYC 9755, Intel Xeon).", "single points in HSE06, DD-PBE0, HISS, with the search for lower states, in our DFT code, 3 runs (175 atoms): 51 to 52 s each on one H100.", "HSE06 relaxation and single point, in our DFT code, 3 runs (175 atoms): 22 to 29 s each on one H100.", "r²SCAN force constants by finite differences, in our DFT code, 3 runs (175 atoms): 157 to 583 s each on 8 vCPUs (AMD EPYC, Intel Xeon).", "the molecule H₂ in each method, in our DFT code (2 atoms): 41 s on one H200.", "single point with r²SCAN, then GW, in our DFT code (174 atoms): 39 s on one H100.", "single point with r²SCAN, then the RPA, in our DFT code, 2 runs (175 atoms): 83 to 85 s each on one H100.", "rough r²SCAN relaxations of a search, in our DFT code (174 atoms): 8 s on one H200.", "r²SCAN relaxation and single point, in our DFT code (174 atoms): 11 s on one H200.", "single points in HSE06, DD-PBE0, HISS, with the search for lower states, in our DFT code (174 atoms): 35 s on one H200.", "HSE06 relaxation and single point, in our DFT code (174 atoms): 18 s on one H200.", "single points in r²SCAN, HSE06, DD-PBE0, HISS, with the search for lower states, in our DFT code (174 atoms): 113 s on one H200.", "single points in HSE06, with the search for lower states, in our DFT code (174 atoms): 34 s on one H200."]}